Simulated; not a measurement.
{"material": "amorphous Si₀.₅Ti₀.₅O₁.₇₁N₀.₁₉ on 4H-SiC", "family": "amorphous insulators on GaN and silicon carbide", "design": {"channel": "4H-SiC", "host": "Ti", "guest": "Si", "share": 0.5, "nitrogen": 0.1}, "what": "band alignment of amorphous Si₀.₅Ti₀.₅O₁.₇₁N₀.₁₉ on 4H-SiC(0001)", "method": "The line-up is the mean of 10 stacks in r²SCAN, and the insulator's edges are the median of 6 vibrating cells in dielectric-dependent PBE0. All were quenched with the learned potential PET-MAD. The channel's edges are HSE06's, with spin–orbit coupling. The code is our DFT code, but for the channel's lattice and spin–orbit shift and the permittivity, which are VASP's. The interfaces are abrupt, with no interlayer. A stack has a gap if r²SCAN gives it over 0.3 eV at its one k-point. The others are averaged in, and the barriers are unsound if they are the majority. The optical permittivity is from r²SCAN in VASP.", "check_against_measurements": {"summary": "Barriers for holes were compared with 18 photoemission values from three groups, mostly of simple oxides on GaN. A change of insulator within one group's values was 0.63 eV off, against 1.03 eV for predicting no change, but among the metal oxides alone it was hardly better than predicting no change. Barriers for electrons failed the same check (1.6 eV off, no better than no change), and oxynitrides, the interface's own dipole and the other properties are unchecked.", "properties": {"barrier for holes": {"bar": "missed, with an error in a change of 0.63 eV, where 0.5 was allowed and predicting no change gives 1.03", "least_change_taken_as_resolved": "0.65 eV"}}, "failed": {"barrier for electrons": "an error in a change of 1.63 eV, against a bar of 0.50 and 1.60 for predicting no change"}}, "known_limit": "Against 12 measured cases on GaN and SiC, ten of this method's conduction edges were within about 0.8 eV, as often high as low. MgO's was about 3 eV too low, and that of an oxide of Al and Ti 1.5 eV too high. So a change in the barrier for electrons between insulators was no better than predicting none.", "caveats": ["By our own rule, a cell is partly crystallised if its cations' strongest Bragg peak is over half a perfect crystal's. Glassy ones have 0.15 to 0.4 of it, and some lie between.", "The hybrid's gaps of these glasses can miss those of real films by about 2 eV either way. Silica's is 9.9 eV against a measured 8.9 (Afanas'ev and Stesmans, 2000), and MgO's barriers on GaN are 2.3 eV for holes and 0.1 for electrons, against a measured 1.2 and 2.8 (Supardan and colleagues, 2019)."], "against_photoemission": "This very pair wasn't compared. In the check's SiO₂ on 4H-SiC, the insulator's conduction edge over the channel's valence edge is 0.13 eV above one group's measured value, and the barrier for holes is 0.88 eV above one group's measured value. Nitrogen moves the valence edge, and this design may miss by another amount.", "percent_of_stacks_with_a_gap": 90.0, "channel_gap_ev": 3.137, "values": {"electron_barrier_ev": 0.677, "hole_barrier_ev": 1.768, "insulator_gap_ev": 5.582, "density_g_cm3": 2.626, "optical_permittivity": 3.249}, "standard_errors_of_sampling": {"electron_barrier_ev": 0.176, "hole_barrier_ev": 0.204, "insulator_gap_ev": 0.281, "density_g_cm3": 0.083, "optical_permittivity": 0.135}, "partly_crystallised_but_counted_with_the_rest": {"stacks": "0 of 10", "cells_of_the_glass": "0 of 6"}, "definitions": "The barrier for holes is the channel's valence edge less the insulator's, and that for electrons is the insulator's conduction edge less the channel's. By our own rule, the glass's valence edge passes over one filled level for every 20 anions, which in oxides usually puts it 0.2 to 0.7 eV under the highest, and with nitrogen can put it further. Its conduction edge passes over up to as many empty levels that are spread over fewer than ten atoms.", "run_times": ["r²SCAN and HSE06 on the channel's crystal in our DFT code (8 atoms): 8 s on 16 vCPUs (Intel Xeon).", "melt, quench and vibrations of the glass with PET-MAD, 6 runs (110 atoms): 1,489 to 2,947 s each on 4 vCPUs (AMD EPYC).", "r²SCAN relaxation of the glass in our DFT code, 6 runs (110 atoms): 223 to 643 s each on 16 vCPUs (Intel Xeon).", "levels of the glass in our DFT code, once with HSE06 and twice with dielectric-dependent PBE0, 6 runs (110 atoms): 568 to 1,059 s each on 16 vCPUs (Intel Xeon).", "melt and quench of the insulator on the channel with PET-MAD, 10 runs (284 atoms): 925 to 2,142 s each on 16 vCPUs (AMD EPYC, Intel Xeon).", "r²SCAN relaxation of the stack in our DFT code, 10 runs (380 atoms): 222 to 560 s each on 16 vCPUs (Intel Xeon)."]}